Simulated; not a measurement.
{"property": "how strain changes a hop's barrier", "host": "diamond", "formula": "C", "defect": "B on a site of C paired with a vacancy of C", "symbol": "B_C–v_C", "method": "Plane-wave PAW DFT, in a supercell of 256 sites with one k-point away from Γ, Gaussian smearing of 0.01 eV and no symmetry, at 0 K and without vibrations, dispersion or spin–orbit coupling. The starts are the lowest form and the highest saddle of the lowest path for long-range travel that a search with elastic bands had found in r²SCAN, without strain and with an older build. That path keeps the vacancy within 3.0 Å of the guest. r²SCAN relaxed the atoms to 0.005 eV/Å without strain, and to 0.01 at each strain of the series. The saddle, to twice those forces, came from a minimum-mode search that tested its curvature and order once but not its ends, and was mostly followed by relaxations across that mode and our own Newton steps along it. HSE06 and PBEsol each moved the atoms again, without strain. Each method has its own lattice and elastic constants, and its cutoff's middle is 450 eV in r²SCAN, 390 eV in HSE06 and 390 eV in PBEsol. Each relaxed cell was searched for lower electronic states, with an open shell's net spin held. A strained one starts from the unstrained structure and magnetic order, so another form may come lower under strain. Dipoles come from the stress less the perfect supercell's, averaged over the defect's own symmetry. Charged formation energies have Kumagai and Oba's correction, with r²SCAN's static permittivity and its slope in the strain. Their dipoles take the band edge's own slope, in place of the program's estimated offset. A barrier is a plain difference of energies.", "known_error": "This kind missed its check against measurements. The main methods missed five measured migration volumes, all small, by 93% of their mean size on average. Only one was in a host with a gap, germanium, where r²SCAN has the right sign but over twice the size. No saddle's anisotropy was checked. A migration volume can depend on the supercell's size, mostly in oxides and Ge. In r²SCAN a larger supercell changed 13 of 77 migration volumes by over 10% and 0.5 Å³, with a median of 19% among those. Ten of them were among the 32 in oxides, and two among the five in Ge.", "definitions": "Strain and stress are positive in tension. The conventional cell's a lies along x and its b in the plane of x and y, and tensors are listed as xx, yy, zz, yz, xz and xy. The elastic dipole is minus the formation energy's slope in the strain, with the atoms' chemical potentials fixed. The relaxation volume is that energy's slope in the pressure, where 1 Å³ is 6.24 meV/GPa. It's the crystal's change of volume at a fixed number of sites. An atom's listed neighbours are only its nearest, and may leave out bonds that are over about a tenth longer. So these volumes and the series leave out the new site that a vacancy's atom may take elsewhere, which its formation volume and enthalpy would include. A charged defect's values depend on where its electrons go, and have the Fermi level tied to the valence band's top unless they name the conduction band. Where a strain splits either edge, dipoles and slopes take its mean. The barrier is the saddle's energy over the lowest form's, which needn't lie beside it, and leaves out the defect's formation. The migration dipole is the saddle's less the mean over the lowest form's orientations, and a positive migration volume means that pressure raises the barrier. Under biaxial strain the crystal is a film on the named plane with a free face, and under uniaxial stress a bar along the named direction with free sides, both by linear elasticity. Slopes are for the printed orientation under each equivalent plane or direction. The series takes at each sign the one that lowers the energy most, as if the defect could turn, and does so for the form and the saddle separately, so it gives the easiest copy of this hop, which needn't be enough for long-range travel. The barrier's slopes hold only while a strain splits the lowest form's orientations by less than kT.", "notes": ["At the charge -2: In the search this pair lay above its separated parts at every Fermi level, so it isn't bound, and would last only while they can't move.", "This charge needn't be the stable one at a given Fermi level.", "At a biaxial strain of +2% in r²SCAN, the lowest form may have changed its form, as its spin moved."], "host_crystal": {"space_group": "Fd-3m", "a_b_c_Å": {"r²SCAN": [3.56, 3.56, 3.56], "HSE06": [3.545, 3.545, 3.545], "PBEsol": [3.554, 3.554, 3.554]}, "volume_per_atom_Å3": {"r²SCAN": 5.64, "HSE06": 5.57, "PBEsol": 5.61}, "bulk_modulus_GPa": {"r²SCAN": 451, "HSE06": 471, "PBEsol": 451}, "elastic_constants_in_r²SCAN_GPa": {"C11": 1113, "C12": 120, "C44": 588}, "band_gap_eV": {"r²SCAN": 4.36, "HSE06": 5.33, "PBEsol": 4.03}, "gap_under_pressure_meV_per_GPa": {"r²SCAN": 5.1, "HSE06": 5.3, "PBEsol": 5.0}}, "lowest_form": {"charge": -2, "net_spin_μB": 1, "structure_in_r²SCAN": {"point_group_within_0.04_Å": "m", "in_words": "One B has 3 C at 1.58 to 1.61 Å, and lies on a site of C, which in the perfect crystal has 4 neighbours at a mean 1.54 Å. A site of C, which in the perfect crystal has 4 neighbours at a mean 1.54 Å, is empty, with 1 B at 1.44 Å and 3 C at 1.60 to 1.64 Å from its middle. The largest moments, in μB, are 0.33 on C and 0.33 on C.", "nearest_atoms_Å": ["B -0.43 0.41 -0.41", "C -1.35 -0.46 -1.36", "C -1.35 1.36 0.46", "C -0.56 -1.30 1.30", "C 0.48 1.35 -1.35", "C 1.39 0.56 1.32", "C 1.39 -1.31 -0.56"]}, "Bader_charges_and_volumes_in_r²SCAN": "B +1.84 e and 3.0 Å³", "elastic_dipole_eV": {"r²SCAN": [10.5, -0.6, -0.6, 7.3, -9.0, 9.0], "HSE06": [10.8, -1.2, -1.2, 7.8, -9.3, 9.3], "PBEsol": [10.0, -1.9, -1.9, 8.2, -8.6, 8.6]}, "relaxation_volume_Å3": {"r²SCAN": 1.1, "HSE06": 1.0, "PBEsol": 0.7}, "relaxation_volume_with_the_Fermi_level_at_the_conduction_band_Å3": {"r²SCAN": -0.5, "HSE06": -0.7, "PBEsol": -0.9}}, "saddle": {"charge": -2, "net_spin_μB": 1, "structure_in_r²SCAN": {"point_group_within_0.04_Å": "1", "in_words": "One B has 4 C at 1.54 to 1.59 Å, and lies on a site of C, which in the perfect crystal has 4 neighbours at a mean 1.54 Å. One C lies between the sites, with 3 C at 1.68 to 1.75 Å. A site of C, which in the perfect crystal has 4 neighbours at a mean 1.54 Å, is empty, with 3 C at 1.51 to 1.67 Å from its middle. A site of C, which in the perfect crystal has 4 neighbours at a mean 1.54 Å, is empty, with 3 C at 1.51 to 1.63 Å from its middle. The largest moments, in μB, are 0.42 on C, 0.27 on C and -0.12 on C.", "nearest_atoms_Å": ["B -1.68 -1.06 -0.35", "C 0.61 0.52 0.17", "C 1.07 1.54 -1.17", "C 1.77 0.83 1.34", "C -0.71 1.55 0.64", "C -0.83 -0.25 -1.35", "C -0.79 -1.97 0.56", "C -2.59 -0.14 0.56", "C -2.61 -1.98 -1.27", "C 1.90 -1.06 -0.45", "C 0.00 -1.07 1.46"]}, "Bader_charges_and_volumes_in_r²SCAN": "B +2.01 e and 1.8 Å³; C +0.05 e and 6.9 Å³", "elastic_dipole_eV": {"r²SCAN": [0.8, 0.7, 5.8, 14.3, -13.4, 11.3], "HSE06": [0.4, 0.1, 5.2, 14.9, -13.6, 11.3], "PBEsol": [-1.1, -1.4, 4.1, 13.0, -13.8, 10.7]}, "relaxation_volume_Å3": {"r²SCAN": 0.9, "HSE06": 0.6, "PBEsol": 0.2}, "relaxation_volume_with_the_Fermi_level_at_the_conduction_band_Å3": {"r²SCAN": -0.8, "HSE06": -1.1, "PBEsol": -1.4}}, "hop": {"largest_moves_between_its_ends": "C by (-1.0, 1.0, -1.0) Å", "barrier_eV": {"r²SCAN": 3.54, "HSE06": 3.76, "PBEsol": 3.35}, "migration_dipole_eV": {"r²SCAN": [-2.3, -2.4, 2.6, 14.3, -13.4, 11.3], "HSE06": [-2.4, -2.7, 2.3, 14.9, -13.6, 11.3], "PBEsol": [-3.2, -3.5, 2.0, 13.0, -13.8, 10.7]}, "migration_volume_Å3": {"r²SCAN": -0.3, "HSE06": -0.3, "PBEsol": -0.6}, "slopes_of_the_barrier": {"meV_per_%_of_biaxial_strain": {"(0 0 1)": {"r²SCAN": 54, "HSE06": 57, "PBEsol": 73}, "(0 1 0)": {"r²SCAN": -8, "HSE06": -6, "PBEsol": 3}, "(1 0 0)": {"r²SCAN": -7, "HSE06": -2, "PBEsol": 7}}, "meV_per_%_of_strain_under_uniaxial_stress": {"[1 1 0]": {"r²SCAN": -88, "HSE06": -86, "PBEsol": -72}, "[1 -1 0], [0 1 -1]": {"r²SCAN": 141, "HSE06": 146, "PBEsol": 140}, "[1 0 -1]": {"r²SCAN": -140, "HSE06": -140, "PBEsol": -138}, "[0 1 1]": {"r²SCAN": -148, "HSE06": -152, "PBEsol": -128}, "[1 0 1]": {"r²SCAN": 132, "HSE06": 134, "PBEsol": 141}}}, "classical_rates_with_an_assumed_prefactor_of_1e13_per_s": {"at_400_°C": {"log10_of_hops_per_s": {"r²SCAN": -13.5, "HSE06": -15.1, "PBEsol": -12.1}, "factor_at_1_GPa_of_pressure": {"r²SCAN": 1.0, "HSE06": 1.0, "PBEsol": 1.1}, "range_of_the_methods_in_decades": 3.0}, "at_1000_°C": {"log10_of_hops_per_s": {"r²SCAN": -1.0, "HSE06": -1.9, "PBEsol": -0.3}, "factor_at_1_GPa_of_pressure": {"r²SCAN": 1.0, "HSE06": 1.0, "PBEsol": 1.0}, "range_of_the_methods_in_decades": 1.6}}}, "agreement_of_the_methods": "Each of the defect's volumes and slopes has 3 methods. Of the 12 that aren't close to zero, they differ on the sign of 1 (the biaxial slope for the barrier on (0 1 0)), and their range is a median 30% of the largest size.", "series_in_r²SCAN": {"hydrostatic_pressure": {"volume_change_%": [-1.5, 0.0, 1.5], "pressure_GPa": [6.97, 0.0, -6.56], "lowest_form": {"mean_distance_from_B_to_its_3_nearest_C_Å": [1.588, 1.59, 1.592], "mean_distance_from_an_empty_site_of_C_to_its_neighbours_Å": [1.561, 1.58, 1.599]}, "saddle": {"mean_distance_from_B_to_its_4_nearest_C_Å": [1.562, 1.569, 1.577], "mean_distance_from_an_empty_site_of_C_to_its_neighbours_less_any_that_has_left_its_site_Å": [1.562, 1.575, 1.589]}, "barrier_eV": [3.533, 3.545, 3.555]}, "biaxial_strain_on_(0 0 1)_unless_another_is_named": {"strain_%": [-2.0, -1.0, 0.0, 1.0, 2.0], "stress_GPa": [-26.07, -12.54, 0.0, 11.62, 22.38], "volume_change_per_unit_strain": 1.78, "lowest_form": {"plane": ["(1 0 0)", "(1 0 0)", null, "(0 0 1)", "(0 0 1)"], "mean_distance_from_B_to_its_3_nearest_C_Å": [1.591, 1.59, 1.59, 1.593, 1.597], "mean_distance_from_an_empty_site_of_C_to_its_neighbours_Å": [1.525, 1.552, 1.58, 1.602, 1.623]}, "saddle": {"plane": ["(0 0 1)", "(0 0 1)", null, "(0 1 0)", "(0 1 0)"], "mean_distance_from_B_to_its_4_nearest_C_Å": [1.555, 1.562, 1.569, 1.579, 1.59], "mean_distance_from_an_empty_site_of_C_to_its_neighbours_less_any_that_has_left_its_site_Å": [1.54, 1.558, 1.575, 1.591, 1.607]}, "barrier_eV": [3.66, 3.593, 3.545, 3.606, 3.673]}, "uniaxial_stress_along_[1 1 0]_unless_another_is_named": {"strain_%": [-1.0, 0.0, 1.0], "stress_GPa": [-12.3, 0.0, 11.54], "volume_change_per_unit_strain": 0.88, "lowest_form": {"direction": ["[0 1 -1]", null, "[1 1 0]"], "mean_distance_from_B_to_its_3_nearest_C_Å": [1.597, 1.59, 1.595], "mean_distance_from_an_empty_site_of_C_to_its_neighbours_Å": [1.562, 1.58, 1.589]}, "saddle": {"direction": ["[1 -1 0]", null, "[0 1 1]"], "mean_distance_from_B_to_its_4_nearest_C_Å": [1.565, 1.569, 1.574], "mean_distance_from_an_empty_site_of_C_to_its_neighbours_less_any_that_has_left_its_site_Å": [1.57, 1.575, 1.587]}, "barrier_eV": [3.531, 3.545, 3.524]}}, "run_times": ["r²SCAN relaxation and search for lower states of the perfect supercell, in the DFT code (256 atoms): 114 s on 8 vCPUs (AMD EPYC).", "r²SCAN relaxation and search for lower states, in the DFT code (255 atoms): 671 s on 8 vCPUs (AMD EPYC).", "r²SCAN relaxations and searches for lower states under strain of the perfect supercell, in the DFT code, 8 runs (256 atoms): 117 to 241 s each on 8 vCPUs (AMD EPYC).", "r²SCAN relaxations and searches for lower states under strain, in the DFT code (255 atoms): 1,136 s on 8 vCPUs (AMD EPYC).", "r²SCAN saddle search and search for lower states, in the DFT code (255 atoms): 1,795 s on 8 vCPUs (Intel Xeon).", "r²SCAN saddle searches and searches for lower states under strain, in the DFT code (255 atoms): 4,105 s on 8 vCPUs (AMD EPYC).", "HSE06 relaxation and search for lower states of the perfect supercell, in the DFT code (256 atoms): 571 s on 8 vCPUs (AMD EPYC).", "HSE06 relaxation and search for lower states, in the DFT code (255 atoms): 29 s on one H200.", "HSE06 saddle search and search for lower states, in the DFT code (255 atoms): 33 s on one H200.", "PBEsol relaxation and search for lower states of the perfect supercell, in the DFT code (256 atoms): 39 s on 8 vCPUs (AMD EPYC).", "PBEsol relaxation and search for lower states, in the DFT code (255 atoms): 144 s on 8 vCPUs (AMD EPYC).", "PBEsol saddle search and search for lower states, in the DFT code (255 atoms): 210 s on 8 vCPUs (AMD EPYC)."]}